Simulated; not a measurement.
{"formula": "Y8GaTe4S3", "space_group": "R-3m", "property": "Bader charges", "method": {"name": "r²SCAN+rVV10, with Bader's analysis of the density", "program": "our DFT code", "known_error": "In our tests on over 100 crystals, our DFT code's and VASP's mean charges of an element differed by 0.01 e in the median, and by about 0.3 e at most, in perchlorates, where our DFT code's match a calculation with all the electrons."}, "notes": ["A Bader charge is not an oxidation state: in a salt it's usually smaller, and in an alloy it also counts how the atoms share the space.", "Our own script averages the atoms' charges, and gives any maximum of the density on a bond between two like atoms of a non-metal or metalloid to those atoms.", "Electrons between the atoms, as in an electride, count as an atom's unless the density has a maximum there.", "The values leave out spin–orbit coupling."], "structure": {"cell": {"a": 8.205, "c": 20.969}, "sites": [["Y", "6c", 0, 0, 0.2649], ["Y", "18h", 0.1669, 0.8331, 0.5955], ["Ga", "3a", 0, 0, 0], ["Te", "3b", 0, 0, 0.5], ["Te", "9d", 0.5, 0, 0.5], ["S", "9e", 0.5, 0, 0]], "relaxed_in": "r²SCAN+rVV10", "starting_structure": "a calculated one from the Alexandria database"}, "values": {"mean_charges_e": {"Y": 1.67, "Ga": -2.28, "Te": -1.44, "S": -1.77}, "mean_basin_volumes_Å3": {"Y": 16.5, "Ga": 33.6, "Te": 39.1, "S": 28.5}}, "ground_state": {"method": "r²SCAN+rVV10", "program": "our DFT code", "energy_above_hull_meV_per_atom": 23, "magnetic_order": "none"}, "run_times": {"this_property": ["Our DFT code, r²SCAN+rVV10 single point with Bader charges (16 atoms, 8×8×8 k-mesh): 53 s on 16 vCPUs (Intel Xeon)."]}}